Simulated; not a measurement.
{"formula": "V4O5F7", "space_group": "P1", "property": "band gap", "method": {"name": "HSE06, without phonons or spin–orbit coupling", "program": "dft", "known_error": "In our tests on seven magnetic oxides of Ti or V, HSE06's gap was 0.9 to 2.2 eV wider than the measured one."}, "notes": ["Whether the gap is direct is judged in the zone of the magnetic cell, which is twice as large as the crystal's primitive cell and folds its bands.", "Excitations within a partly filled d shell can absorb light far below this gap.", "The remaining notes are on the crystal's structure and ground state.", "r²SCAN+U can choose the wrong magnetic order, or give one to a crystal that really has none.", "A U can give moments to a compound with one d electron that really has none, as it does the metal SrVO₃, and VO₂, whose ions really pair.", "With a U, an order of the d orbitals can distort a crystal far more than it really does."], "values": {"band_gap_eV": 2.65, "gap_type": "direct", "least_direct_gap_eV": 2.65, "sizes_of_the_largest_moments_within_atomic_spheres_μB": {"V": 0.77, "O": 0.13}}, "structure": {"cell": {"a": 5.102, "b": 5.274, "c": 8.933, "alpha": 73.2, "beta": 89.78, "gamma": 61.09}, "sites": [["V", "1a", 0, 0, 0], ["V", "1a", 0.204, 0.5708, 0.7537], ["V", "1a", 0.5059, 0.0668, 0.5], ["V", "1a", 0.7807, 0.517, 0.2591], ["O", "1a", 0.1322, 0.2866, 0.3465], ["O", "1a", 0.1992, 0.8127, 0.8826], ["O", "1a", 0.6217, 0.305, 0.4122], ["O", "1a", 0.8424, 0.7998, 0.0863], ["O", "1a", 0.8478, 0.7924, 0.669], ["F", "1a", 0.1613, 0.3016, 0.9323], ["F", "1a", 0.2923, 0.2707, 0.6459], ["F", "1a", 0.3179, 0.8212, 0.1682], ["F", "1a", 0.3545, 0.7752, 0.592], ["F", "1a", 0.6672, 0.3007, 0.8419], ["F", "1a", 0.6973, 0.7981, 0.3768], ["F", "1a", 0.7661, 0.3118, 0.1206]], "relaxed_in": "r²SCAN+U (U = 1 eV on V)", "starting_structure": "a calculated one from the Alexandria database"}, "ground_state": {"method": "r²SCAN+U", "program": "dft", "energy_above_hull_meV_per_atom": 5, "band_gap_eV": 1.13, "magnetic_order": "antiferromagnetic"}, "notes_on_the_results": {"notes": ["The remaining notes are on the crystal's structure and ground state.", "The crystal's relaxation began in space group C2 with 16 atoms in the primitive cell, and didn't keep that symmetry."]}, "run_times": {"this_property": ["HSE06 single point (32 atoms, 16 k-points, spin-polarised): 42 s on 16 vCPUs (AMD EPYC)."]}}